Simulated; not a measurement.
{"material": "amorphous GeO₂ on monolayer WS₂", "family": "amorphous insulators on monolayer channels", "design": {"channel": "WS2", "host": "Ge", "guest": null, "share": 0.3, "nitrogen": 0}, "what": "one periodic stack of amorphous GeO₂ and monolayer WS₂, with two interfaces", "formula": "W12Ge42H8O88S24", "method": "A stack is periodic, with one perfect trigonal prismatic sheet of 12 formula units between the two faces of a film of the insulator. The film was melted and quenched alone by the learned potential PET-MAD, with every mass set to 25 u, and four hydrogens on each face, which extra anions balance (two H₂O in an oxide). Restraints kept it within 21 Å, the anions apart, and each hydrogen on an anion near its face. That potential, with D3's dispersion, laid the sheet on the film and set the stack's height. Then r²SCAN+rVV10 relaxed its atoms for up to about eight steps at Γ, and r²SCAN at one other k-point lined up the sheet and the film's middle by the potentials at their atoms. The insulator's edges are medians over 6 cells of the glass alone, which PET-MAD quenched and r²SCAN relaxed. They are from PBE0 with 1/ε∞ of exact exchange, in one snapshot of PET-MAD's zero-point and 300 K vibrations. The sheet is cut from the 2H crystal, as r²SCAN+rVV10 relaxes that. Its edges are the free sheet's in HSE06, each moved as spin–orbit coupling moves r²SCAN's. The code is our DFT code, but for the crystal, the spin–orbit shifts and the glass's ε∞, which are VASP's.", "check_against_measurements": {"summary": "This method failed its check, against 20 barriers for holes by photoemission on MoS₂ and WS₂ of one or more layers. A change of insulator was 1.31 eV off (root mean square), where 0.5 was allowed and predicting no change gives 1.28. The values were 1.0 eV off, and the worst, one each of TiO₂ and ZnO, 2.5 eV. Three changes of channel on silica were 0.95 eV off, against 0.57. Six conduction edges by internal photoemission were from 0.4 eV too low to 1.4 eV too high. These figures are from before hydrogen was tethered to the anions in the melt. The channel's gap, which the barrier for electrons subtracts, is unchecked, as are the density, the permittivity and the bonds.", "properties": {}}, "caveats": ["The barriers rest on the dipoles of the film's faces, which the potential and the assumed amount of hydrogen set, and the standard errors leave that out. The potential feels no long-range field, and nothing keeps a film unpolarised. So a stack's barriers are for the film's middle, between faces whose own can differ by 2 eV. An insulator that is grown on a sheet may meet it quite differently, and its screening of the sheet's gap isn't included.", "A stack has a gap if r²SCAN gives it over 0.3 eV at its one k-point. The others are averaged in, and the mean is unsound if they are the majority.", "By our own rule, a cell is partly crystallised if its cations' strongest Bragg peak is over half a perfect crystal's. Glassy ones have 0.15 to 0.4 of it, and some lie between.", "The hybrid's gaps of these glasses can miss those of real films by about 2 eV either way. Silica's is 9.9 eV against a measured 8.9 (Afanas'ev and Stesmans, 2000).", "The quick quench leaves defects in some films, such as molecules of water, or silicon with under four anions."], "this_stack": {"electron_barrier_ev": 1.568, "hole_barrier_ev": 2.987, "r2scan_gap_at_one_k_point_ev": 1.538}, "mean_of_all_stacks": {"electron_barrier_ev": 0.341, "hole_barrier_ev": 4.214, "percent_with_a_gap": 100.0}, "partly_crystallised": false, "strongest_bragg_peak_of_the_cations": 0.328, "closest_pair_across_without_hydrogen": {"atoms": "S–O", "angstrom": 1.6}, "hydrogens_on_no_anion": 0, "quench_ps": 14.7, "structure_from_learned_potential": {"lattice_angstrom": [[10.97, 0.0, 0.0], [-5.485, 9.5, 0.0], [0.0, 0.0, 27.711]], "sites_fractional": [["W", 0.1668, 0.6799, 0.0586], ["S", 0.835, 0.3465, 0.0025], ["S", 0.8369, 0.3483, 0.1144], ["W", 0.3339, 0.0132, 0.0594], ["S", 0.0027, 0.6821, 0.0021], ["S", 0.0017, 0.6802, 0.1155], ["W", 0.1684, 0.18, 0.06], ["S", 0.8347, 0.846, 0.0028], ["S", 0.8352, 0.8466, 0.1156], ["W", 0.3351, 0.5127, 0.0596], ["S", 0.0017, 0.1786, 0.0032], ["S", 0.0006, 0.18, 0.1159], ["W", 0.5007, 0.8458, 0.0597], ["S", 0.1688, 0.513, 0.0034], ["S", 0.1674, 0.5134, 0.1153], ["W", 0.5015, 0.3464, 0.0602], ["S", 0.1684, 0.0143, 0.0034], ["S", 0.1673, 0.0125, 0.1161], ["W", 0.6677, 0.6801, 0.0595], ["S", 0.3352, 0.3457, 0.0037], ["S", 0.3347, 0.347, 0.1165], ["W", 0.8346, 0.0124, 0.0594], ["S", 0.5007, 0.6796, 0.0031], ["S", 0.501, 0.6801, 0.116], ["W", 0.6683, 0.1797, 0.0593], ["S", 0.3348, 0.8476, 0.0028], ["S", 0.3326, 0.8454, 0.1151], ["W", 0.8356, 0.5139, 0.059], ["S", 0.501, 0.1801, 0.0037], ["S", 0.5014, 0.1788, 0.116], ["W", 0.0015, 0.8462, 0.059], ["S", 0.6675, 0.513, 0.0033], ["S", 0.6698, 0.5146, 0.1161], ["W", 0.0018, 0.346, 0.0589], ["S", 0.6668, 0.0116, 0.0037], ["S", 0.6686, 0.0134, 0.1156], ["O", 0.9272, 0.532, 0.6779], ["Ge", 0.6507, 0.1733, 0.8676], ["O", 0.218, 0.3037, 0.8223], ["O", 0.7061, 0.4185, 0.4414], ["Ge", 0.0136, 0.8742, 0.4647], ["O", 0.6682, 0.3858, 0.6106], ["Ge", 0.4875, 0.3265, 0.7488], ["O", 0.7167, 0.2446, 0.2064], ["O", 0.6758, 0.7528, 0.2234], ["O", 0.3619, 0.585, 0.8491], ["O", 0.5161, 0.1311, 0.2776], ["O", 0.6905, 0.1431, 0.4656], ["O", 0.3688, 0.9475, 0.7475], ["O", 0.5605, 0.1063, 0.6366], ["Ge", 0.8619, 0.2698, 0.3483], ["Ge", 0.1073, 0.2343, 0.2811], ["Ge", 0.2554, 0.3095, 0.44], ["O", 0.1936, 0.6503, 0.9073], ["Ge", 0.5439, 0.0773, 0.758], ["O", 0.2364, 0.1353, 0.8937], ["O", 0.1445, 0.3621, 0.2368], ["O", 0.0464, 0.4257, 0.8417], ["O", 0.8863, 0.6652, 0.5984], ["O", 0.956, 0.2, 0.3176], ["O", 0.1717, 0.148, 0.4085], ["Ge", 0.2572, 0.5936, 0.4414], ["Ge", 0.4067, 0.2194, 0.8675], ["O", 0.9807, 0.4919, 0.2159], ["O", 0.73, 0.5476, 0.2658], ["O", 0.4354, 0.914, 0.4852], ["Ge", 0.6166, 0.0884, 0.2394], ["O", 0.3657, 0.2042, 0.6153], ["Ge", 0.5592, 0.5977, 0.6865], ["O", 0.9211, 0.6963, 0.4786], ["Ge", 0.2247, 0.4778, 0.6656], ["O", 0.4377, 0.8176, 0.6259], ["Ge", 0.5961, 0.9756, 0.6168], ["O", 0.9583, 0.7978, 0.2413], ["O", 0.2339, 0.8257, 0.5623], ["Ge", 0.3114, 0.6728, 0.3365], ["Ge", 0.7019, 0.5533, 0.5946], ["O", 0.8784, 0.4332, 0.7709], ["O", 0.7411, 0.1151, 0.9044], ["O", 0.233, 0.8662, 0.8389], ["O", 0.2401, 0.2651, 0.5002], ["Ge", 0.5503, 0.1856, 0.3379], ["Ge", 0.0136, 0.5253, 0.7294], ["O", 0.6377, 0.0153, 0.7251], ["Ge", 0.2574, 0.8231, 0.5004], ["O", 0.3899, 0.5752, 0.6911], ["Ge", 0.1007, 0.1409, 0.5402], ["O", 0.4371, 0.6489, 0.4481], ["O", 0.1898, 0.6429, 0.4887], ["O", 0.2046, 0.3225, 0.6414], ["O", 0.1742, 0.4122, 0.4301], ["O", 0.9959, 0.9896, 0.502], ["O", 0.9577, 0.8838, 0.4059], ["Ge", 0.2597, 0.7496, 0.6142], ["O", 0.7302, 0.9602, 0.6441], ["O", 0.1286, 0.6855, 0.7574], ["O", 0.8644, 0.3914, 0.3058], ["O", 0.6679, 0.8455, 0.8946], ["O", 0.7578, 0.355, 0.8627], ["O", 0.7296, 0.0263, 0.2551], ["O", 0.2565, 0.6738, 0.2166], ["O", 0.9117, 0.7764, 0.6919], ["O", 0.965, 0.09, 0.8786], ["O", 0.1111, 0.0408, 0.6639], ["O", 0.1625, 0.5397, 0.3067], ["Ge", 0.2609, 0.2076, 0.6625], ["Ge", 0.1318, 0.5155, 0.2443], ["O", 0.9609, 0.6341, 0.8527], ["O", 0.1883, 0.9096, 0.4672], ["O", 0.3181, 0.2349, 0.7215], ["Ge", 0.7854, 0.7282, 0.2623], ["O", 0.4955, 0.4777, 0.7804], ["Ge", 0.5714, 0.0615, 0.5131], ["Ge", 0.329, 0.8424, 0.2421], ["Ge", 0.9746, 0.6956, 0.6532], ["O", 0.6164, 0.3663, 0.3424], ["Ge", 0.7938, 0.3216, 0.454], ["O", 0.0902, 0.8275, 0.9327], ["Ge", 0.2405, 0.1252, 0.355], ["O", 0.4428, 0.6268, 0.3456], ["O", 0.8676, 0.4248, 0.5068], ["O", 0.4305, 0.2089, 0.8058], ["O", 0.6505, 0.7521, 0.7205], ["Ge", 0.7872, 0.5303, 0.4927], ["Ge", 0.0134, 0.9479, 0.7145], ["O", 0.2514, 0.2614, 0.3166], ["O", 0.6099, 0.6219, 0.6243], ["O", 0.1049, 0.9401, 0.7649], ["O", 0.2384, 0.9348, 0.2331], ["Ge", 0.1182, 0.752, 0.8839], ["Ge", 0.8299, 0.7481, 0.3724], ["Ge", 0.4966, 0.5849, 0.4011], ["O", 0.8971, 0.0067, 0.7309], ["O", 0.2447, 0.687, 0.3916], ["O", 0.1929, 0.5674, 0.6185], ["Ge", 0.1408, 0.2182, 0.8772], ["O", 0.1317, 0.9659, 0.3243], ["O", 0.6768, 0.6627, 0.4067], ["Ge", 0.3919, 0.4486, 0.8303], ["O", 0.4634, 0.3997, 0.8791], ["Ge", 0.5271, 0.2183, 0.6015], ["O", 0.7925, 0.8074, 0.3184], ["O", 0.0716, 0.0872, 0.245], ["O", 0.5013, 0.1536, 0.898], ["O", 0.5153, 0.1704, 0.5398], ["O", 0.6501, 0.0074, 0.5563], ["O", 0.3699, 0.8281, 0.3028], ["O", 0.8838, 0.6277, 0.3546], ["O", 0.392, 0.115, 0.3684], ["O", 0.6057, 0.0711, 0.8161], ["Ge", 0.7774, 0.4867, 0.3171], ["Ge", 0.7261, 0.9306, 0.7069], ["Ge", 0.9127, 0.4663, 0.8322], ["O", 0.9091, 0.3387, 0.4062], ["O", 0.1044, 0.4387, 0.7132], ["O", 0.1742, 0.3672, 0.9141], ["Ge", 0.1041, 0.9504, 0.2618], ["O", 0.1598, 0.7915, 0.6533], ["O", 0.4209, 0.4032, 0.4112], ["Ge", 0.2073, 0.861, 0.7763], ["O", 0.4849, 0.9421, 0.2091], ["O", 0.5853, 0.2402, 0.734], ["O", 0.5806, 0.4554, 0.7002], ["O", 0.6701, 0.5427, 0.5319], ["O", 0.6799, 0.1414, 0.354], ["Ge", 0.1958, 0.5115, 0.8783], ["H", 0.6654, 0.2944, 0.2025], ["H", 0.8044, 0.0794, 0.2783], ["H", 0.8982, 0.4005, 0.2218], ["H", 0.6826, 0.8424, 0.2316], ["H", 0.9031, 0.1287, 0.885], ["H", 0.7528, 0.8613, 0.8785], ["H", 0.7002, 0.0119, 0.9015], ["H", 0.5903, 0.7849, 0.8738]]}, "structure_after_r2scan": {"lattice_angstrom": [[10.97, 0.0, 0.0], [-5.485, 9.5, 0.0], [0.0, 0.0, 27.711]], "sites_fractional": [["W", 0.2096, 0.7121, 0.0538], ["S", 0.8728, 0.3746, 0.9973], ["S", 0.8734, 0.381, 0.1106], ["W", 0.3728, 0.0447, 0.0557], ["S", 0.0447, 0.7211, 0.9997], ["S", 0.0396, 0.7098, 0.1099], ["W", 0.2068, 0.2115, 0.0567], ["S", 0.8719, 0.8795, 0.9993], ["S", 0.8724, 0.8761, 0.1135], ["W", 0.3733, 0.5438, 0.0562], ["S", 0.0374, 0.2071, 0.0004], ["S", 0.0396, 0.2124, 0.1134], ["W", 0.5386, 0.8773, 0.0563], ["S", 0.208, 0.541, 0.9994], ["S", 0.2053, 0.5445, 0.1118], ["W", 0.5403, 0.379, 0.0557], ["S", 0.2079, 0.0478, 0.9994], ["S", 0.2071, 0.0448, 0.1133], ["W", 0.7063, 0.7115, 0.0557], ["S", 0.3724, 0.3771, 0.9995], ["S", 0.3745, 0.3785, 0.1129], ["W", 0.8721, 0.043, 0.0574], ["S", 0.5389, 0.7109, 0.9993], ["S", 0.5395, 0.7109, 0.113], ["W", 0.7067, 0.2116, 0.0556], ["S", 0.3769, 0.8812, 0.9981], ["S", 0.3698, 0.8759, 0.1118], ["W", 0.8713, 0.5437, 0.0527], ["S", 0.5398, 0.2121, 0.9993], ["S", 0.5399, 0.2117, 0.1122], ["W", 0.0403, 0.8819, 0.0558], ["S", 0.7027, 0.545, 0.9977], ["S", 0.7096, 0.5452, 0.1116], ["W", 0.0391, 0.3769, 0.0553], ["S", 0.7064, 0.0427, 0.0011], ["S", 0.7046, 0.0447, 0.1131], ["O", 0.9114, 0.5273, 0.6807], ["Ge", 0.6335, 0.1428, 0.8661], ["O", 0.2139, 0.2977, 0.82], ["O", 0.7042, 0.4205, 0.4413], ["Ge", 0.0076, 0.8747, 0.4664], ["O", 0.6546, 0.3774, 0.6094], ["Ge", 0.4755, 0.3144, 0.7469], ["O", 0.7213, 0.2382, 0.2055], ["O", 0.6826, 0.7568, 0.2233], ["O", 0.3635, 0.5729, 0.8503], ["O", 0.5218, 0.1368, 0.2782], ["O", 0.6815, 0.1432, 0.4669], ["O", 0.3407, 0.9253, 0.7549], ["O", 0.5386, 0.0961, 0.6365], ["Ge", 0.8607, 0.2712, 0.3499], ["Ge", 0.1064, 0.234, 0.2838], ["Ge", 0.2537, 0.305, 0.4446], ["O", 0.1939, 0.6406, 0.9042], ["Ge", 0.5185, 0.0587, 0.7572], ["O", 0.2195, 0.1169, 0.8897], ["O", 0.1453, 0.3617, 0.2394], ["O", 0.0459, 0.4284, 0.836], ["O", 0.8749, 0.6576, 0.5998], ["O", 0.9537, 0.1999, 0.3196], ["O", 0.1717, 0.1443, 0.4125], ["Ge", 0.2508, 0.5875, 0.4446], ["Ge", 0.3923, 0.1961, 0.8657], ["O", 0.9809, 0.491, 0.2171], ["O", 0.728, 0.5476, 0.2674], ["O", 0.4257, 0.9112, 0.4855], ["Ge", 0.6194, 0.0876, 0.2411], ["O", 0.3499, 0.2019, 0.6163], ["Ge", 0.5449, 0.5868, 0.6853], ["O", 0.9178, 0.6975, 0.4819], ["Ge", 0.2091, 0.4737, 0.6676], ["O", 0.4241, 0.8085, 0.6255], ["Ge", 0.5804, 0.9692, 0.6172], ["O", 0.9609, 0.7948, 0.2458], ["O", 0.2216, 0.8226, 0.5635], ["Ge", 0.3049, 0.668, 0.3393], ["Ge", 0.6904, 0.5463, 0.5943], ["O", 0.8554, 0.4187, 0.7726], ["O", 0.7205, 0.0765, 0.9004], ["O", 0.1893, 0.8573, 0.8463], ["O", 0.2438, 0.262, 0.5049], ["Ge", 0.55, 0.1868, 0.339], ["Ge", 0.9948, 0.52, 0.7327], ["O", 0.5939, 0.9821, 0.721], ["Ge", 0.2483, 0.8199, 0.5015], ["O", 0.3767, 0.5657, 0.6916], ["Ge", 0.1085, 0.1339, 0.5447], ["O", 0.4316, 0.646, 0.4506], ["O", 0.1836, 0.6396, 0.4915], ["O", 0.182, 0.3147, 0.6439], ["O", 0.1682, 0.4045, 0.4366], ["O", 0.9947, 0.9925, 0.504], ["O", 0.9479, 0.8834, 0.4084], ["Ge", 0.2462, 0.7436, 0.6149], ["O", 0.7155, 0.9529, 0.6438], ["O", 0.0906, 0.6755, 0.7668], ["O", 0.8616, 0.3919, 0.3074], ["O", 0.6454, 0.8108, 0.8829], ["O", 0.7472, 0.3245, 0.866], ["O", 0.728, 0.0217, 0.2585], ["O", 0.2573, 0.6739, 0.2197], ["O", 0.9, 0.7712, 0.694], ["O", 0.9522, 0.0756, 0.8703], ["O", 0.0949, 0.035, 0.666], ["O", 0.156, 0.5365, 0.3091], ["Ge", 0.2438, 0.2029, 0.6637], ["Ge", 0.1306, 0.5145, 0.2463], ["O", 0.9297, 0.6009, 0.8623], ["O", 0.1816, 0.9078, 0.468], ["O", 0.3024, 0.2301, 0.7227], ["Ge", 0.7859, 0.7286, 0.2638], ["O", 0.4978, 0.4656, 0.7819], ["Ge", 0.56, 0.0597, 0.5135], ["Ge", 0.33, 0.8421, 0.2456], ["Ge", 0.9625, 0.691, 0.6549], ["O", 0.6127, 0.3671, 0.3438], ["Ge", 0.7888, 0.321, 0.4548], ["O", 0.0529, 0.7648, 0.9441], ["Ge", 0.2391, 0.1247, 0.3581], ["O", 0.4341, 0.6189, 0.3482], ["O", 0.8611, 0.424, 0.5079], ["O", 0.4182, 0.1899, 0.8039], ["O", 0.6382, 0.7398, 0.7199], ["Ge", 0.7821, 0.53, 0.4931], ["Ge", 0.9936, 0.9435, 0.716], ["O", 0.2488, 0.2617, 0.3205], ["O", 0.5969, 0.6145, 0.6234], ["O", 0.0827, 0.9396, 0.7683], ["O", 0.2418, 0.9375, 0.2378], ["Ge", 0.0953, 0.7167, 0.8851], ["Ge", 0.8239, 0.747, 0.3739], ["Ge", 0.4908, 0.5811, 0.4036], ["O", 0.874, 0.9992, 0.7315], ["O", 0.2344, 0.6769, 0.3944], ["O", 0.1771, 0.5608, 0.6198], ["Ge", 0.1274, 0.2034, 0.8728], ["O", 0.1272, 0.9647, 0.3285], ["O", 0.6711, 0.6607, 0.4086], ["Ge", 0.3907, 0.434, 0.8309], ["O", 0.4548, 0.3768, 0.8794], ["Ge", 0.5096, 0.2114, 0.6017], ["O", 0.7877, 0.8066, 0.3199], ["O", 0.0694, 0.0849, 0.2487], ["O", 0.4804, 0.1206, 0.8948], ["O", 0.4961, 0.1628, 0.54], ["O", 0.6369, 0.0049, 0.557], ["O", 0.3677, 0.8259, 0.3066], ["O", 0.8798, 0.628, 0.3568], ["O", 0.3909, 0.1136, 0.3694], ["O", 0.5996, 0.0559, 0.8115], ["Ge", 0.7746, 0.4871, 0.3188], ["Ge", 0.7035, 0.917, 0.7062], ["Ge", 0.8935, 0.4425, 0.8336], ["O", 0.9074, 0.3384, 0.4082], ["O", 0.0983, 0.4465, 0.7174], ["O", 0.1579, 0.351, 0.9104], ["Ge", 0.1044, 0.9497, 0.2657], ["O", 0.1479, 0.7843, 0.6555], ["O", 0.4177, 0.4004, 0.4152], ["Ge", 0.1773, 0.8543, 0.7814], ["O", 0.4857, 0.9391, 0.2123], ["O", 0.5627, 0.2195, 0.7304], ["O", 0.5631, 0.4419, 0.6978], ["O", 0.662, 0.54, 0.5316], ["O", 0.679, 0.1432, 0.3564], ["Ge", 0.1911, 0.4972, 0.8746], ["H", 0.6741, 0.2926, 0.2033], ["H", 0.8032, 0.0742, 0.2816], ["H", 0.9005, 0.3965, 0.2205], ["H", 0.6853, 0.8443, 0.2323], ["H", 0.8859, 0.1049, 0.8816], ["H", 0.7137, 0.8248, 0.8584], ["H", 0.6809, 0.9737, 0.8953], ["H", 0.554, 0.7425, 0.8702]]}, "definitions": "The barrier for holes is the channel's valence edge less the insulator's, and that for electrons is the insulator's conduction edge less the channel's. By our own rule, the glass's valence edge passes over one filled level for every 20 anions, which in oxides usually puts it 0.2 to 0.7 eV under the highest, and with nitrogen can put it further. Its conduction edge passes over up to as many empty levels that are spread over fewer than ten atoms.", "run_times": ["r²SCAN and HSE06 on the channel in our DFT code, 2 runs (3 to 12 atoms): 22 to 28 s each on 16 vCPUs (AMD EPYC, Intel Xeon).", "melt, quench and vibrations of the glass with PET-MAD, 6 runs (114 atoms): 2,234 to 2,953 s each on 4 vCPUs (AMD EPYC).", "r²SCAN relaxation of the glass in our DFT code, 6 runs (114 atoms): 148 to 634 s each on 16 vCPUs (AMD EPYC, Intel Xeon).", "levels of the glass in our DFT code, once with HSE06 and twice with dielectric-dependent PBE0, 6 runs (114 atoms): 408 to 4,064 s each on 16 vCPUs (AMD EPYC, Intel Xeon).", "melt and quench of the film with PET-MAD, 16 runs (138 atoms): 2,166 to 3,931 s each on 4 vCPUs (AMD EPYC).", "relaxation of the sheet on the film with PET-MAD and D3, 16 runs (174 atoms): 243 to 944 s each on 4 vCPUs (AMD EPYC, Intel Xeon).", "r²SCAN+rVV10 relaxation of the stack in our DFT code, 16 runs (174 atoms): 64 to 378 s each on 16 vCPUs (AMD EPYC, Intel Xeon)."]}